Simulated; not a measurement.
{"formula": "La2HTe2F", "space_group": "P-6m2", "property": "band gap", "method": {"name": "HSE06, without phonons or spin–orbit coupling, but for the values that name the coupling", "program": "dft", "known_error": "In our tests on 150 semiconductors to which it gave 1 to 4 eV, HSE06 missed the measured gap by 0.3 eV on average, and was up to about 1 eV too narrow in ionic ones."}, "notes": ["The change that spin–orbit coupling makes to the gap is from HSE06 made self-consistent with it.", "In our tests on 16 gaps under 4 eV, HSE06 with the coupling was 0.2 eV narrower than measured on average, and it can be 1 eV narrower in an ionic crystal."], "structure": {"cell": {"a": 4.285, "c": 8.952}, "sites": [["La", "1a", 0, 0, 0], ["La", "1d", "1/3", "2/3", 0.5], ["H", "1b", 0, 0, 0.5], ["Te", "2i", "2/3", "1/3", 0.2549], ["F", "1c", "1/3", "2/3", 0]], "relaxed_in": "r²SCAN", "starting_structure": "a calculated one from the Open Quantum Materials Database"}, "values": {"band_gap_eV": 2.25, "gap_type": "indirect", "valence_top_at": "A", "conduction_bottom_at": "Γ", "least_direct_gap_eV": 2.45, "least_direct_gap_at": "Γ", "band_gap_with_spin_orbit_eV": 1.97, "least_direct_gap_with_spin_orbit_eV": 2.21}, "ground_state": {"method": "r²SCAN", "program": "dft", "energy_above_hull_meV_per_atom": 11, "band_gap_eV": 1.84, "band_gap_with_spin_orbit_eV": 1.6, "magnetic_order": "none"}, "run_times": {"this_property": ["HSE06 single point with band energies (6 atoms, 81 k-points, bands at 3 k-points): 20 s on 16 vCPUs (Intel Xeon).", "HSE06 single point (6 atoms, 32 k-points): 11 s on 16 vCPUs (Intel Xeon).", "HSE06+SOC single point (6 atoms, 32 k-points): 38 s on 16 vCPUs (Intel Xeon).", "Together these used 18 vCPU-minutes."]}}